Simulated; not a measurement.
{"series": "Substitutional Sn at the 30° Shockley partial in diamond-cubic elements", "what_changes": "the host", "about": "These values are gathered from the members' own records, and the series may have further members that aren't given here. A pair of members is compared in the methods that have both. The methods disagree on it if two put it in opposite orders, each by more than any stated margin, and it's otherwise too close to tell if one is within that margin. Signs are counted likewise. A percentage is null where the mean size is within the margin. Agreement between methods doesn't show that they're right.", "quantities": [{"quantity": "the binding energy at the best place found, with the Fermi level at mid-gap unless a note says otherwise, in eV (positive for attraction)", "methods_and_checks": ["Plane-wave PAW DFT, on periodic arrays of dislocations 1 to 4 nm apart. r²SCAN relaxed the structures, and the other methods are single points. This kind of calculation missed its small check against measurements. In Si, r²SCAN binds neutral O 44% and neutral B 90% more strongly than measured, and neutral Au 53% more weakly, though measurements average over sites. A weaker check of sites, mostly against images of nitride alloys, passed with 9 of 10: in eight cases in GaN, AlN and diamond (four from one experiment) r²SCAN puts the solute on the observed side of the core, as its size alone would, and in GaN it picks the dislocation that gathers more Al, but not the one that gathers more Mg. Binding energies in other hosts, and the charge levels, are unchecked."], "members": [{"member": "diamond", "r²SCAN": 3.38, "HSE06": 3.37, "dielectric-dependent r²SCAN hybrid": 3.43}, {"member": "Si", "r²SCAN": 0.33, "HSE06": 0.33, "dielectric-dependent r²SCAN hybrid": 0.33}, {"member": "Ge", "note": "Its record lists doubts.", "r²SCAN": 0.24, "HSE06": 0.24, "dielectric-dependent r²SCAN hybrid": 0.25}], "agreement": {"margin": 0.03, "all methods": {"on_each_member's_sign": {"agree": 3, "disagree": 0}, "on_each_pair's_order": {"agree": 3, "disagree": 0}}, "HSE06 against r²SCAN": {"on_each_member's_sign": {"agree": 3, "disagree": 0}, "on_each_pair's_order": {"agree": 3, "disagree": 0}, "mean_difference": -0.00333, "mean_absolute_difference_as_percent_of_the_mean_size": 0.3, "mean_absolute_difference_in_changes_between_members_as_percent_of_their_mean_size": 0.3}, "dielectric-dependent r²SCAN hybrid against r²SCAN": {"on_each_member's_sign": {"agree": 3, "disagree": 0}, "on_each_pair's_order": {"agree": 3, "disagree": 0}, "mean_difference": 0.02, "mean_absolute_difference_as_percent_of_the_mean_size": 1.5, "mean_absolute_difference_in_changes_between_members_as_percent_of_their_mean_size": 1.6}}}]}